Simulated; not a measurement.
{"formula": "ScFeSi", "space_group": "I4/mmm", "property": "magnetocrystalline anisotropy and orbital moments", "method": {"name": "r²SCAN with spin–orbit coupling, in the projected form, by second variation, summed by tetrahedra, without the spins' canting", "program": "dft", "known_error": "On 20 ferromagnetic metals in our tests, given their measured structures and orders, it had the measured easy direction for 16 and the anisotropy constant within a factor of two for 10, but another order can reverse its sign. r²SCAN has no unique form for spins that can tilt. On 60 random magnets with small cells, in the DFT code but with smearing, older PAW data and coarser k-meshes, the spin–orbit part in its multicollinear form, which we trust less, differed from the projected form's by a median of 21%, and had the other sign for 6."}, "notes": ["The anisotropy is for 0 K, and includes the dipolar energy. We haven't tested the orbital moments against measurements.", "The remaining notes are on the crystal's structure and ground state.", "r²SCAN puts the magnetic metals Cr, Fe and Co too low in energy beside many of their compounds, so one that has been made can seem unstable, most of all where that element is among its competing phases.", "r²SCAN can give a metal moments that are too large, or that the real one lacks, and can choose the wrong order."], "caution": "The crystal's structure or ground state is in some doubt; see the notes after the results.", "values": {"anisotropy_constant_MJ_per_m3": -0.6, "anisotropy_energy_meV_per_magnetic_atom": -0.18, "easy_plane_at_right_angles_to": "c", "direction_is_clear_of_the_k_point_error": true, "field_that_turns_it_out_of_the_plane_T": 3.0, "spin_magnetisation_T": 0.51, "orbital_moments_μB": {"spins along c": {"Sc": -0.003, "Fe": 0.05, "Si": -0.001}, "spins along a": {"Sc": -0.007, "Fe": 0.056, "Si": -0.002}}}, "structure": {"cell": {"a": 3.742, "c": 13.561}, "sites": [["Sc", "4e", 0, 0, 0.1694], ["Fe", "4c", 0, 0.5, 0], ["Si", "4e", 0, 0, 0.3828]], "relaxed_in": "r²SCAN", "starting_structure": "a calculated one from the Alexandria database"}, "ground_state": {"method": "r²SCAN", "program": "dft", "energy_above_hull_meV_per_atom": 39, "magnetic_order": "ferromagnetic"}, "notes_on_the_results": {"notes": ["Spin–orbit coupling is added to the collinear state by second variation. In r²SCAN the spin moments within atomic spheres are Sc −0.21, Fe 2.59, Si −0.03 μB.", "The spins lie in the plane at right angles to c. Along c they cost 0.178 meV per magnetic atom more, so K = −0.60 MJ/m³.", "In meV per magnetic atom, the energy along a less that along c is made of −0.092 from spin–orbit coupling in second variation with smearing, +0.000 from removing the smearing and −0.086 from the dipolar fields between the atoms (without a sample's shape). Half the change in each element's spin–orbit energy is Sc +0.003, Fe −0.084, Si −0.012. That splits what two elements cause together equally between them, and would add up to the first part if second order were exact.", "Orbital moments are means over a site's atoms, projected on orthogonalised (Löwdin) atomic orbitals, in second variation, and positive where parallel to the atom's spin.", "As a magnet it has no easy axis, and so no magnetic hardness.", "The dipolar part is summed over the spin density of the run without spin–orbit coupling. It leaves out each atom's field on itself, taking an atom to be all the points that lie nearest to it. With touching spheres as the atoms, it would be −0.084 meV per magnetic atom, in place of −0.086.", "In its projected form, r²SCAN sees the spin density only along the direction that is being tested, so a tilt of the spins away from that direction has no exchange field. Symmetry lets the spins cant when they lie along some of these directions. The projected form leaves out the energy of that canting, which can exceed the whole anisotropy, and reverse its sign.", "The finest k-mesh has 4,096 points. The directions' energies are summed on it by tetrahedra, which have no smearing but converge more slowly with the k-mesh. The density, the spin and orbital moments and the elements' shares have a Gaussian smearing of 0.1 eV. The PAW data and the cutoff, of 561 eV, are the defaults of the DFT code.", "The remaining notes are on the crystal's structure and ground state.", "The crystal lies 39 meV per atom above another structure of this formula, one from the Materials Project in space group Pnma."]}, "run_times": {"this_property": ["r²SCAN single point (6 atoms, 512 k-points, spin-polarised): 24 s on 4 vCPUs (Intel Xeon).", "NumPy and SciPy, dipolar sum over the spin density: 4 s on 4 vCPUs (Intel Xeon).", "r²SCAN single point with force-theorem magnetic anisotropy, continued from the converged state, 2 runs (6 atoms, 512 k-points, spin-polarised): 44 s and 2.2 min (4,096-point k-mesh for the non-self-consistent bands) on 4 vCPUs (Intel Xeon).", "Together these used 14 vCPU-minutes."]}}